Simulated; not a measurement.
{"title": "A matched pair for the selective deposition of Mo: Mo(CO)₆, with no inhibitor, on Mo(110) and on fluorinated Si₃N₄", "precursor": "Mo(CO)₆ [hexacarbonylmolybdenum]", "co-reactant": "H₂ [hydrogen]", "series": ["Selective deposition: each precursor, with no inhibitor, on two surfaces. The first is bare Mo(110), and the second is amorphous Si₃N₄ with 4.3 F and 4.3 NH per nm²", "Selective deposition: Mo(CO)₆ [hexacarbonylmolybdenum], with no inhibitor, on two surfaces. The first is bare Mo(110), and the second is each member in turn"], "method": "Plane-wave PAW DFT, on periodic slabs. Learned potentials quenched any glass and proposed the poses and paths, and r²SCAN+rVV10 refined the lowest, so it gives the structures, bond lengths and charges. The other functionals' energies are single points on those structures, with hybrids only where the slab has a gap. A lower pose or path may exist, and only a few sorts of first reaction were searched.", "known_errors": "Such calculations failed our test of whether they predict a measured selectivity. A kinetic rule, which we fixed beforehand, turned their energies into a call of growth on one surface, on the other, or with no selectivity. It was right for 22 of 50 published cases (44%), where always saying “no selectivity” is right for 25. Of the 25 selective cases it got 6 and had 3 backwards, and it called 9 of the other 25 selective. Where all the functionals agreed it was right for 19 of 38. On 24 further cases it got 11, as does that same guess. This tests the slabs, the energies and that rule together, and says nothing of any one energy's accuracy. The simpler comparisons of rates that are given here weren't tested themselves, and neither they nor the methods' agreement should be read as a forecast of whether or where a film grows. Each surface is one small, ideal patch, which is taken to stay as it is. A rate is that of the most reactive site that was found, however scarce, so a face with few such sites can seem as reactive as one with many. Steps, grain boundaries, dirt, later reactions, the precursor's decomposition in the gas and the growth of nuclei are left out, so a ratio of first steps' rates isn't a film's selectivity. This method's transition states missed our check against measurements: r²SCAN+rVV10 put 18 of 19, mostly of small molecules on silicon and metals, lower against the gas than experiments do, and was off by 0.38 eV on average (76% of their mean size, or 3.7 decades in a rate at 250 °C), and rev-vdW-DF2 by 0.30 eV (59%). A second check judged r²SCAN+rVV10's mean errors by pass marks that we fixed beforehand. Its measurements are mostly of small molecules, and its desorptions mostly of weakly bound ones, near 200 K. The 55 free-energy barriers to desorption from metals were 22% off, mostly too high, which passes, but is no better than guessing one value for all (rev-vdW-DF2 was 30% off, mostly too low, and misses). Without Au and Ag r²SCAN+rVV10's error is 32%, which would miss. The 31 on bare oxides and graphite were 18% off, which passes (rev-vdW-DF2 was 29% off, and misses). The 20 prefactors of desorption were 1.5 decades off, mostly too high, which only just passes, but is no better than guessing one value for all. The 16 free-energy barriers to a first reaction on metals were 26% off, mostly too low, which misses (rev-vdW-DF2 was 26% off, mostly too low, and misses). The 14 free-energy barriers to a layer's decomposition on metals were 51% off, mostly too high, which misses, and is no better than guessing one value for all (rev-vdW-DF2 was 50% off, and misses). The worst was four times too high, in a perfect layer that left its fragments no free site, and 3 more layers gave no value. The 10 chances that a precursor reacts at a collision were 4.2 decades off, too high in 8, which misses, and is no better than guessing one value for all (rev-vdW-DF2 was 4.0 decades off, too high in 8, and misses). About half of those references are our estimates from the dose that saturates a face, whereas the calculation is for its best site. The 12 chances that H₂ or CH₄ reacts at a collision with a metal were 1.6 decades off, too high in 12, which passes (rev-vdW-DF2 was 1.0 decades off, too high in 10, and passes). The 43 full layers' densities were 27% off, which misses. On metals the outcome was right for 42 of 43 molecules that react on heating, and 18 of 27 that leave whole, which misses. Another 5 of its slowest cases hadn't ended. No rate was checked for a precursor of Mo, Ru or Hf, on a native oxide, or for any precursor on a layer. The fluorinated Si₃N₄ slab isn't in its lowest form. The values here count from the slab as it was prepared, unless they say otherwise.", "definitions": "Energies are electronic ones, in eV, with no zero-point term. A binding energy, a top and a reaction energy count from the surface and the molecule apart, and are negative where they lie lower. A reaction's top is its highest saddle, or what stands in for one, and its products may lie higher still. Its barrier is that top above the whole molecule's bound state, as it's given. No barrier was searched between that state and the gas or a path's start, so the desorption barrier is taken as the binding's size. A reaction's values are those of the site where its path was followed, and its product may lie lower at another. A table of the fastest reaction's rates takes each method's own fastest at each temperature. A star marks what is bound to the surface, and ·H a molecule or ligand that has taken up a hydrogen.", "rates": {"about": "Rates are by transition-state theory, from each named method's energies on r²SCAN+rVV10's structures, with a value for each temperature. The spread is the range of the methods' logarithms. rev-vdW-DF2 and optB88-vdW are close kin, so their agreement shows little. Gases are ideal, with their translation, rigid rotation, symmetry number and spin. Calculated vibrations are r²SCAN+rVV10's harmonic ones, of the whole molecule and of the surface's light atoms that it engages. A small imaginary one counts as real, and any under 50 cm⁻¹ is raised to that. Estimated vibrations come from a rule of ours, which turns a gas's rigid motions into soft vibrations and is fitted to calculated ones, so their prefactors are only typical ones. On 919 calculated states, most of them outside that fit, it misses the free energy's thermal part by 12% on average (about 13-fold in a rate at 280 °C), and by far more with bulky ligands, so it's shifted to match a like calculated state where there is one. Every site is taken to cover 0.2 nm², to match the calculated one, to ignore its neighbours and to trap each molecule that strikes it while it's empty. Desorption follows from that by detailed balance. “At once” marks a constant over kT/h, about 10¹³ s⁻¹, where this theory fails and no spread is given. A reaction's rate is how fast an unreacted site is converted for good, if that were its only reaction. A product can fall back until its by-product leaves, or until a further step uses it up, which is assumed to take a second. Only the time that a site spends unreacted is counted, so a rate can exceed that step's. An H atom that splits off an arriving molecule on a metal is assumed not to return. The rate includes the wait for a molecule, so it can't exceed the collisions, and methods that all reach that limit may still differ on the barrier. Tunnelling, other conformers and a weakly bound molecule's free gliding are left out, so the spread isn't the whole error. These are single steps on an ideal face, and not rates of growth.", "celsius": [150, 250, 350], "pressures_Pa": {"precursor": 10, "co-reactant": 100}}, "surfaces": {"Mo(110)": {"is": "bare Mo(110)", "work_function_eV": {"r²SCAN+rVV10": 4.74}}, "fluorinated Si₃N₄": {"is": "amorphous Si₃N₄ with 4.3 F and 4.3 NH per nm²", "note": "This is one patch of 1.2 nm² of one glass, whose sites differ from each other and from other patches'. Its top has tetrahedra that share an edge, which may be unusually reactive.", "slab's_band_edges_from_the_vacuum_eV": {"r²SCAN+rVV10": {"highest_filled": -6.24, "lowest_empty": -2.17}, "HSE06-D3(BJ)": {"highest_filled": -6.92, "lowest_empty": -1.94}}}}, "precursor_on_the_clean_surfaces": {"Mo(110)": {"cell": "1.12 nm², 64 atoms before the gas, 3×3 k-points and 540 eV", "doubts": ["Some of these results are doubtful; see the notes after them."], "whole_molecule": {"held_by": "9 bonds between its C and the face's Mo, 4 bonds between its Mo and the face's Mo and 5 bonds between its O and the face's Mo", "shortest_distances_Å": {"its C to the face's Mo": 2.02, "its Mo to the face's Mo": 2.69, "its O to the face's Mo": 2.12}, "its_most_stretched_bond": "Mo–C, by 22%", "bader_charge_of_the_bound_molecule_e": -3.18, "binding_energy_eV": {"r²SCAN+rVV10": -5.35, "rev-vdW-DF2": -4.77, "optB88-vdW": -4.51, "spread": "0.84 eV (16%)"}, "vibrations": "calculated", "desorption": {"log10_prefactor_per_second_at_250_C": 20.0, "log10_rate_constant_per_second": {"r²SCAN+rVV10": [-44.3, -32.0, -23.7], "rev-vdW-DF2": [-37.4, -26.4, -19.0], "optB88-vdW": [-34.3, -23.9, -16.9], "spread": [10.0, 8.1, 6.8]}}}, "fastest_reaction_by_r²SCAN+rVV10_at_250_C": {"equation": "Mo(CO)₆ → Mo(CO)₅* + CO*", "doubts": ["Some of these results are doubtful; see the notes after them."], "sort": "scission of its Mo–CO bond", "lengths_at_its_top_Å": {"Mo–C, parting": 2.7}, "bader_charge_of_the_gas's_atoms_at_its_end_e": -3.06, "barrier_eV": {"r²SCAN+rVV10": 0.04, "rev-vdW-DF2": 0.15, "optB88-vdW": 0.19, "spread": "0.15 eV"}, "top_eV": {"r²SCAN+rVV10": -5.31, "rev-vdW-DF2": -4.62, "optB88-vdW": -4.32, "spread": "0.99 eV (19%)"}, "reaction_energy_eV": {"r²SCAN+rVV10": -5.92, "rev-vdW-DF2": -5.3, "optB88-vdW": -5.03, "spread": "0.89 eV (15%)"}, "vibrations": "calculated", "log10_prefactor_per_second_at_250_C": 12.5, "notes_on_the_results": {"doubts": ["One of its bonds parts where no saddle was located, so its saddle is that of another stage.", "Its reaction energy is that of a lower form of the product, to which no way was calculated."]}}, "log10_rate_of_the_fastest_reaction_per_site_per_second": {"r²SCAN+rVV10": [4.2, 4.1, 4.1], "rev-vdW-DF2": [4.2, 4.1, 4.1], "optB88-vdW": [4.2, 4.1, 4.1], "spread": [0.0, 0.0, 0.0]}, "notes_on_the_results": {"doubts": ["The bound molecule has a bond far longer than in the gas (Mo–C, by 22%), so it's only loosely called whole."]}}, "fluorinated Si₃N₄": {"cell": "1.16 nm², 95 atoms before the gas, 1×1 k-points and 570 eV", "whole_molecule": {"held_by": "1 hydrogen bond between its O and the face's H", "shortest_distances_Å": {"its O to the face's H": 2.29}, "bader_charge_of_the_bound_molecule_e": -0.01, "binding_energy_eV": {"r²SCAN+rVV10": -0.6, "rev-vdW-DF2": -0.49, "optB88-vdW": -0.72, "HSE06-D3(BJ)": -0.7, "ωB97M-V": -0.65, "spread": "0.23 eV (38%)"}, "vibrations": "calculated", "desorption": {"log10_prefactor_per_second_at_250_C": 16.8, "log10_rate_constant_per_second": {"r²SCAN+rVV10": [11.0, 12.1, 12.8], "rev-vdW-DF2": [12.3, "at once", "at once"], "optB88-vdW": [9.5, 10.9, 11.8], "HSE06-D3(BJ)": [9.8, 11.2, 12.1], "ωB97M-V": [10.3, 11.6, 12.4], "spread": [2.8, null, null]}}}, "fastest_reaction_by_r²SCAN+rVV10_at_250_C": {"equation": "Mo(CO)₆ → Mo(CO)₅* + CO", "sort": "loss of its CO to the gas", "lengths_at_its_top_Å": {"Mo–C, parting": 2.95, "Mo–N, forming": 3.07}, "barrier_eV": {"r²SCAN+rVV10": 1.35, "rev-vdW-DF2": 1.38, "optB88-vdW": 1.35, "HSE06-D3(BJ)": 1.31, "ωB97M-V": 1.28, "spread": "0.10 eV (7%)"}, "top_eV": {"r²SCAN+rVV10": 0.75, "rev-vdW-DF2": 0.89, "optB88-vdW": 0.62, "HSE06-D3(BJ)": 0.61, "ωB97M-V": 0.63, "spread": "0.28 eV (37%)"}, "reaction_energy_with_the_by_product_in_the_gas_eV": {"r²SCAN+rVV10": 0.36, "rev-vdW-DF2": 0.48, "optB88-vdW": 0.27, "HSE06-D3(BJ)": 0.15, "ωB97M-V": 0.11, "spread": "0.37 eV (103%)"}, "desorption_barrier_of_the_by_product_eV": {"r²SCAN+rVV10": 0.25, "rev-vdW-DF2": 0.23, "optB88-vdW": 0.31, "HSE06-D3(BJ)": 0.28, "ωB97M-V": 0.25, "spread": "0.08 eV (32%)"}, "vibrations": "calculated", "log10_prefactor_per_second_at_250_C": 13.1}, "log10_rate_of_the_fastest_reaction_per_site_per_second": {"r²SCAN+rVV10": [-9.6, -7.7, -6.4], "rev-vdW-DF2": [-11.2, -9.1, -7.6], "optB88-vdW": [-8.1, -6.5, -5.4], "HSE06-D3(BJ)": [-7.9, -6.4, -5.3], "ωB97M-V": [-8.1, -6.5, -5.4], "spread": [3.3, 2.7, 2.3]}, "other_reactions": [{"equation": "Mo(CO)₆ → MoC₆O₆*, with new covalent bonds", "r²SCAN+rVV10": {"top_eV": 1.45, "reaction_energy_eV": -0.46}}]}}, "co_reactant_on_the_clean_surface": {"Mo(110)": {"cell": "1.12 nm², 64 atoms before the gas, 3×3 k-points and 510 eV", "whole_molecule": {"held_by": "2 bonds between its H and the face's Mo", "shortest_distances_Å": {"its H to the face's Mo": 1.88}, "its_most_stretched_bond": "H–H, by 17%", "bader_charge_of_the_bound_molecule_e": -0.17, "binding_energy_eV": {"r²SCAN+rVV10": -0.5, "rev-vdW-DF2": -0.4, "optB88-vdW": -0.35, "spread": "0.15 eV (30%)"}, "vibrations": "calculated", "desorption": {"log10_prefactor_per_second_at_250_C": 14.5, "log10_rate_constant_per_second": {"r²SCAN+rVV10": [9.2, 10.2, 10.9], "rev-vdW-DF2": [10.3, 11.1, 11.7], "optB88-vdW": [10.9, 11.6, 12.1], "spread": [1.7, 1.4, 1.2]}}}, "fastest_reaction_by_r²SCAN+rVV10_at_250_C": {"equation": "H₂ → H* + H*", "sort": "scission of its H–H bond", "lengths_at_its_top_Å": {"H–H, parting": 1.06}, "bader_charge_of_the_gas's_atoms_at_its_end_e": -0.98, "barrier_eV": {"r²SCAN+rVV10": 0.05, "rev-vdW-DF2": 0.07, "optB88-vdW": 0.08, "spread": "0.03 eV"}, "top_eV": {"r²SCAN+rVV10": -0.45, "rev-vdW-DF2": -0.34, "optB88-vdW": -0.27, "spread": "0.18 eV (40%)"}, "reaction_energy_eV": {"r²SCAN+rVV10": -1.62, "rev-vdW-DF2": -1.41, "optB88-vdW": -1.33, "spread": "0.29 eV (18%)"}, "vibrations": "calculated"}, "log10_rate_of_the_fastest_reaction_per_site_per_second": {"r²SCAN+rVV10": [6.3, 6.2, 6.2], "rev-vdW-DF2": [6.3, 6.2, 6.1], "optB88-vdW": [6.2, 6.2, 6.1], "spread": [0.1, 0.0, 0.1]}}}, "comparison": {"about": "These are calculated steps on ideal slabs, and no forecast of whether or where a film grows, even where the methods agree. A rule that we built on such steps called 22 of 50 published cases of selective deposition rightly (44%), where always saying “no selectivity” gets 25. What follows comes from the same states as the rates above. The precursor's uptake is how often an empty site gains it for at least a second. Where the bound molecule stays that long, every collision is assumed to count, less any that a calculated saddle before that state turns back. Otherwise it's the collisions times the chance of its likeliest reaction that leaves its central atom there. It has a range where a product can fall back or carry that atom off, or where the whole molecule, if it ignored its neighbours, would fill most sites but leaves within a second, as the further step that uses that state up takes a second or no time. Where r²SCAN+rVV10 has a by-product leave within that second, its calculated exit is the further step, and gives no range.", "log10_of_the_precursor's_uptake_on_Mo(110)_over_that_on_fluorinated Si₃N₄": {"r²SCAN+rVV10": [13.8, 11.9, 10.5], "rev-vdW-DF2": [15.4, 13.2, 11.7], "optB88-vdW": [12.3, 10.6, 9.5], "spread": [3.1, 2.6, 2.2]}, "at_250_C": "By r²SCAN+rVV10, on Mo(110) the precursor binds by 5.4 eV and stays, and is assumed to be taken up at every collision, which is an upper limit, as any barrier on its way in is left out. On Mo(110) its bound state already has a bond far longer than in the gas, and so is partly reacted. On fluorinated Si₃N₄ the precursor is taken up by reacting (Mo(CO)₆ → Mo(CO)₅* + CO), at about 10^-8 s⁻¹. Its calculated uptake is at least tenfold faster on Mo(110) by all 3 methods."}, "run_times": {"about": "Measured hours of all the calculations that this pair draws on, most of which other records share. A card is a GPU.", "programs": ["dft", "dft", "PET-MAD-S 1.6.0", "simple-dftd3 1.7"], "r²SCAN+rVV10": {"core_hours": 241.95}, "rev-vdW-DF2": {"core_hours": 17.76}, "optB88-vdW": {"core_hours": 16.8}, "HSE06-D3(BJ)": {"core_hours": 13.2}, "ωB97M-V": {"core_hours": 45.83, "card_hours": 0.01}, "searches, and other runs": {"core_hours": 74.95, "card_hours": 0.05}}}